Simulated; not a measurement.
{"formula": "KHg3F7", "space_group": "C2/m", "property": "spin–orbit splittings at the band edges", "method": {"name": "r²SCAN with spin–orbit coupling", "program": "dft", "known_error": "In our tests on 11 semiconductors with no atom heavier than tellurium, r²SCAN's split-off energies were typically 5% under the measured ones (in Carrier and Wei, arXiv:cond-mat/0403409), while its gaps are usually too narrow, and its spin splittings have had only one test against measurement (Sakano et al., arXiv:1205.3005)."}, "notes": ["The bands, and so the gap, were made self-consistent with spin–orbit coupling, with no atom moved.", "The crystal has an inversion, which with time reversal keeps every level twofold, so no band's spins are split.", "Coordinates of k are in the reciprocal axes of the conventional cell.", "The remaining notes are on the crystal's structure and ground state.", "The gap of a halide in r²SCAN is typically 25 to 35% too narrow, by our tests.", "With spin–orbit coupling a gap in r²SCAN is usually too narrow, so it needn't be nearer the real one than the gap without."], "values": {"r²SCAN_gap_without_the_coupling_eV": 1.66, "r²SCAN_gap_with_the_coupling_eV": 1.51, "valence_top_at": "zone-boundary point k = (1, 0, −0.5)", "conduction_bottom_at": "Γ", "valence_spin_splitting_meV": 0, "valence_spin_splitting_coefficient_α_eV_Å": 0, "conduction_spin_splitting_meV": 0, "conduction_spin_splitting_coefficient_α_eV_Å": 0}, "structure": {"cell": {"a": 7.664, "b": 8.329, "c": 6.245, "beta": 117.26}, "sites": [["K", "2a", 0, 0, 0], ["Hg", "2b", 0, 0.5, 0], ["Hg", "4h", 0, 0.2686, 0.5], ["F", "2c", 0, 0, 0.5], ["F", "4i", 0.3711, 0, 0.2609], ["F", "8j", 0.1549, 0.2805, 0.2454]], "relaxed_in": "r²SCAN", "starting_structure": "a calculated one from the Alexandria database"}, "ground_state": {"method": "r²SCAN", "program": "dft", "energy_above_hull_meV_per_atom": 29, "magnetic_order": "none"}, "notes_on_the_results": {"notes": ["Without the coupling, neither edge is a threefold level that lies clear of the other bands, so no split-off energy is given."]}, "run_times": {"this_property": ["r²SCAN+SOC single point with band energies (11 atoms, 48 k-points, with a search for the band edges over many further k-points): 12 s on 16 vCPUs (Intel Xeon)."]}}